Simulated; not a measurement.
{"material": "amorphous SiO₂/largely crystalline HfO₂ with an oxide layer of 75% Gd and 25% Be", "family": "dipole layers between amorphous silica and largely crystalline hafnia", "design": {"dopant": "Be", "codopant": "Gd", "share": 75}, "added_cations_1e14_per_cm2": {"Be": 1.81, "Gd": 5.44}, "method": "Learned potentials made this structure. NEP89 quenched the two films, and PET-MAD relaxed them, and then, with every mass set to 25 u, melted the middle of the stack at 5000 K, held it at 3200 K for 4.5 ps, cooled it to 1400 K in 9 ps and then to 100 K, and relaxed it. r²SCAN in VASP at 420 eV (PAW, Γ point, dipole correction) then relaxed it for up to 12 steps, towards 0.12 eV/Å. Atoms tagged 0 stayed where the potentials put them, and those tagged 2 moved as one body. A threshold shift is the vacuum step of a blank, which is the same stack with a layer of HfO₂, less this stack's. The learned potential is poor for open 4f shells, so it melted Y in place of Gd, and only the DFT relaxation tells the two apart. There Gd is trivalent, with its 4f electrons held in the core, so their levels are left out of the gap. Our DFT code has no PAW file of Eu, Gd or Yb with 4f in the core, so VASP calculated these cells. The undoped ones are our DFT code's.", "check_against_measurements": "This method missed its check: for six elements, differences between mean shifts were 0.32 V off, where 0.25 was allowed and predicting no change gives 0.44. That supports a large change's direction, and not its size. The other quantities are unchecked. No measured shift was compared for Be. Measured with Gd alone, in other stacks: about −0.35 V from a cap of unknown dose, though +0.11 V without the gate's silicon overlayer (Caraveo-Frescas et al., Applied Physics Letters, 2012).", "limits": "There is no silicon channel, gate metal or fixed charge, and the layer was put at the interface by hand. The potentials have no explicit long-range electrostatics. PET-MAD's energies favour large dipoles more than r²SCAN's do, so it probably exaggerates differences between layers. The slab's free faces can set its gap. The melt's height is fixed by an assumed volume for each oxide, which the added thickness mostly repeats.", "note": "This is one small glass. Its step scatters from glass to glass by 0.6 to 1.2 V, depending on the layer, so only the mean of many is a prediction. A state's shares are of its weight inside VASP's PAW spheres, and another division would give other shares.", "zero_of_the_shifts": "The blank only adds HfO₂ to HfO₂, which should shift nothing, yet its vacuum step lies 0.26 ± 0.05 V from that of the stack with no layer, for an unknown cause. So the zero of these shifts is unsure by about that much, and those from the blank were mostly more negative than the measured ones.", "threshold_shift_of_all_cells_V": {"mean": -0.339, "standard_error": 0.062, "cells": 125, "mean_from_the_stack_with_no_layer": -0.072}, "r2SCAN": {"vacuum_step_hafnia_less_silica_eV": -1.89, "slab_gap_eV": 3.808, "highest_filled_state_shares": {"O": 0.98, "Si": 0.0, "Hf": 0.0, "Gd": 0.01, "Be": 0.0}, "lowest_empty_state_shares": {"O": 0.15, "Si": 0.0, "Hf": 0.85, "Gd": 0.0, "Be": 0.0}, "threshold_shift_V": -0.005, "largest_force_left_eV_per_angstrom": 0.107, "dopants": {"Be": {"effective_coordination_number": 2.53, "oxygen_bond_angstrom": 1.523, "share_of_its_oxygens_on_Si": 0.8, "share_of_its_oxygens_on_Hf": 0.4}, "Gd": {"effective_coordination_number": 5.48, "oxygen_bond_angstrom": 2.29, "share_of_its_oxygens_on_Si": 0.45, "share_of_its_oxygens_on_Hf": 0.68}}, "Si_O_Si_bridges": 40, "oxygens_on_one_Si": 16, "O_O_bonds": 0}, "structure_from_the_learned_potentials": {"cell_angstrom": [10.5, 10.5, 29.0], "elements": "O O O O Si Si O Si Si Si Si O O Si O O O O Si O O O Si O O O Si Si O Si Si Si Si O O O O Si O O O Si O Si O O O O Si O O O O O O Si Si O Si O O O O O Si O O O O Si O O Hf O O O O O O O O O O O O O O Hf O Hf O Hf O O Hf O O O O O Hf Hf O Hf O O O O O Hf O Hf Hf Hf O Hf O Hf O Hf O O O O O O Hf Hf Hf O Hf O O O Hf Hf Hf O O O O Hf Hf O O O O Gd Gd O O O Gd Gd O Be O O Gd Be Gd O O", "tags": "1110011010111111010010010010010001010111011110111000001101001110101001011121111211222112221122121211212122222221122212121212111222121121211211121111111111111111111", "positions_angstrom": [[1.627, 3.406, 10.711], [0.116, 1.172, 11.495], [0.727, 1.114, 17.505], [1.158, 9.436, 7.331], [10.282, 9.322, 8.138], [6.138, 8.375, 13.088], [4.526, 1.456, 13.33], [3.871, 9.848, 6.646], [1.966, 1.975, 14.44], [7.702, 5.45, 6.597], [3.648, 0.333, 9.567], [3.854, 7.072, 10.627], [1.344, 6.126, 10.862], [9.666, 7.524, 16.605], [3.147, 5.561, 12.656], [8.788, 6.589, 15.592], [6.388, 6.367, 6.398], [8.556, 1.076, 10.009], [8.786, 3.986, 8.99], [4.925, 8.612, 6.476], [10.162, 4.531, 9.551], [4.45, 1.598, 8.967], [5.206, 7.167, 7.159], [9.034, 9.577, 11.733], [5.641, 7.363, 8.724], [8.546, 9.056, 5.558], [6.002, 4.316, 10.247], [4.771, 2.083, 7.454], [7.656, 3.997, 5.863], [1.222, 4.794, 9.987], [1.164, 9.407, 5.72], [3.706, 4.853, 8.054], [9.131, 0.048, 5.961], [5.02, 4.668, 8.999], [3.899, 6.18, 7.118], [7.518, 3.498, 10.062], [9.299, 10.493, 7.59], [9.101, 6.317, 13.952], [5.892, 2.62, 16.546], [5.535, 7.195, 14.058], [9.624, 7.906, 7.677], [9.634, 0.139, 10.682], [5.228, 3.374, 11.234], [9.04, 9.212, 13.276], [4.442, 10.373, 10.903], [0.422, 7.996, 5.312], [2.28, 0.938, 10.218], [6.31, 5.803, 10.784], [5.453, 7.131, 10.357], [3.931, 3.467, 7.222], [6.352, 2.299, 7.322], [4.395, 0.877, 6.411], [0.125, 0.099, 5.254], [2.744, 9.601, 5.461], [9.977, 9.048, 16.254], [1.517, 1.897, 11.276], [9.46, 7.758, 6.042], [8.693, 2.364, 16.098], [7.792, 2.586, 6.668], [8.871, 6.288, 5.821], [7.689, 6.006, 13.299], [9.901, 10.3, 14.105], [7.541, 8.883, 13.738], [8.246, 1.367, 5.678], [5.228, 0.497, 12.233], [8.867, 2.793, 7.879], [2.07, 2.22, 12.804], [2.251, 5.004, 8.753], [7.91, 5.144, 8.203], [2.634, 6.746, 11.724], [3.472, 9.816, 8.234], [10.474, 9.65, 9.685], [7.458, 2.378, 17.839], [3.309, 8.708, 15.279], [1.511, 9.417, 23.743], [5.632, 6.235, 19.568], [0.508, 9.087, 19.311], [3.513, 4.087, 17.976], [8.432, 5.824, 20.091], [6.753, 5.919, 23.746], [3.52, 2.435, 19.997], [3.518, 0.928, 17.785], [1.825, 7.667, 21.926], [9.568, 9.422, 23.693], [9.565, 5.926, 23.701], [3.136, 9.478, 20.136], [0.989, 4.037, 17.55], [5.606, 0.67, 23.314], [4.356, 4.177, 21.733], [8.198, 5.923, 22.224], [5.9, 5.8, 16.786], [9.848, 7.672, 19.714], [4.355, 0.67, 21.728], [7.081, 4.172, 21.93], [4.549, 7.41, 16.03], [7.08, 0.671, 21.93], [5.473, 4.567, 14.291], [4.311, 5.929, 23.691], [0.49, 5.956, 19.339], [6.323, 3.883, 18.886], [5.61, 4.171, 23.318], [4.459, 0.503, 19.512], [7.08, 7.671, 21.932], [9.933, 4.125, 19.578], [1.829, 0.67, 21.926], [9.608, 0.671, 21.74], [9.567, 2.421, 23.695], [6.754, 9.421, 23.746], [1.826, 4.173, 21.92], [2.943, 9.419, 22.21], [4.312, 9.422, 23.683], [2.115, 2.406, 18.246], [4.159, 7.766, 19.662], [0.363, 0.669, 23.321], [9.607, 4.173, 21.741], [5.605, 7.67, 23.318], [3.259, 5.731, 16.034], [0.364, 4.17, 23.322], [8.627, 7.465, 17.939], [0.361, 7.668, 23.324], [5.672, 9.073, 16.502], [1.51, 5.916, 23.744], [8.44, 9.296, 20.067], [1.51, 2.423, 23.737], [5.522, 9.16, 19.456], [6.253, 1.004, 18.767], [4.713, 4.143, 16.075], [2.946, 5.921, 22.213], [8.196, 9.421, 22.222], [4.313, 2.422, 23.682], [4.558, 4.359, 19.696], [6.754, 2.421, 23.742], [6.632, 1.058, 11.747], [9.838, 7.76, 13.51], [8.198, 2.421, 22.22], [2.087, 5.838, 17.813], [2.945, 2.422, 22.208], [8.586, 2.514, 19.832], [8.623, 0.528, 17.707], [9.608, 7.668, 21.74], [3.425, 7.467, 17.845], [7.189, 5.672, 18.408], [9.917, 0.751, 16.044], [4.355, 7.669, 21.73], [5.218, 9.698, 13.307], [10.142, 5.124, 13.98], [8.694, 4.335, 17.86], [10.057, 0.544, 19.506], [1.414, 8.826, 14.281], [3.109, 5.855, 19.988], [2.153, 8.076, 12.486], [2.182, 0.412, 14.769], [4.007, 3.661, 12.896], [7.165, 9.488, 18.171], [0.52, 2.344, 15.036], [6.296, 5.798, 13.851], [0.577, 6.723, 16.742], [0.789, 2.571, 19.754], [9.993, 4.15, 15.876], [7.43, 1.762, 10.696], [4.339, 0.189, 15.421], [6.129, 8.134, 11.48], [3.172, 2.876, 15.128]]}, "structure_after_r2SCAN": {"cell_angstrom": [10.5, 10.5, 29.0], "elements": "O O O O Si Si O Si Si Si Si O O Si O O O O Si O O O Si O O O Si Si O Si Si Si Si O O O O Si O O O Si O Si O O O O Si O O O O O O Si Si O Si O O O O O Si O O O O Si O O Hf O O O O O O O O O O O O O O Hf O Hf O Hf O O Hf O O O O O Hf Hf O Hf O O O O O Hf O Hf Hf Hf O Hf O Hf O Hf O O O O O O Hf Hf Hf O Hf O O O Hf Hf Hf O O O O Hf Hf O O O O Gd Gd O O O Gd Gd O Be O O Gd Be Gd O O", "tags": "1110011010111111010010010010010001010111011110111000001101001110101001011121111211222112221122121211212122222221122212121212111222121121211211121111111111111111111", "positions_angstrom": [[1.656, 3.358, 10.736], [0.082, 1.13, 11.467], [0.889, 0.736, 17.331], [1.158, 9.436, 7.331], [10.282, 9.322, 8.138], [6.214, 8.23, 13.028], [4.552, 1.32, 13.323], [3.871, 9.848, 6.646], [2.077, 1.666, 14.37], [7.702, 5.45, 6.597], [3.658, 0.314, 9.555], [3.876, 7.014, 10.571], [1.359, 6.064, 10.876], [9.802, 7.135, 16.46], [3.203, 5.558, 12.644], [8.935, 6.235, 15.411], [6.388, 6.367, 6.398], [8.529, 1.014, 9.982], [8.786, 3.986, 8.99], [4.925, 8.612, 6.476], [10.174, 4.482, 9.568], [4.45, 1.598, 8.967], [5.206, 7.167, 7.159], [9.007, 9.485, 11.684], [5.641, 7.363, 8.724], [8.546, 9.056, 5.558], [6.007, 4.271, 10.222], [4.771, 2.083, 7.454], [7.656, 3.997, 5.863], [1.233, 4.743, 9.99], [1.164, 9.407, 5.72], [3.706, 4.853, 8.054], [9.131, 0.048, 5.961], [5.033, 4.673, 8.984], [3.899, 6.18, 7.118], [7.522, 3.472, 10.046], [9.299, 10.493, 7.59], [9.21, 6.011, 13.752], [5.985, 2.201, 16.387], [5.637, 6.974, 13.918], [9.624, 7.906, 7.677], [9.605, 0.085, 10.666], [5.219, 3.302, 11.175], [9.118, 8.954, 13.172], [4.449, 10.323, 10.885], [0.422, 7.996, 5.312], [2.269, 0.887, 10.177], [6.302, 5.747, 10.792], [5.474, 7.084, 10.325], [3.931, 3.467, 7.222], [6.352, 2.299, 7.322], [4.395, 0.877, 6.411], [0.125, 0.099, 5.254], [2.744, 9.601, 5.461], [10.044, 8.682, 16.152], [1.498, 1.82, 11.24], [9.46, 7.758, 6.042], [8.769, 1.995, 15.941], [7.792, 2.586, 6.668], [8.871, 6.288, 5.821], [7.778, 5.686, 13.163], [10.012, 9.997, 14.03], [7.634, 8.646, 13.703], [8.246, 1.367, 5.678], [5.266, 0.395, 12.214], [8.867, 2.793, 7.879], [2.114, 2.026, 12.759], [2.251, 5.004, 8.753], [7.91, 5.144, 8.203], [2.674, 6.704, 11.666], [3.472, 9.816, 8.234], [10.482, 9.62, 9.687], [7.568, 1.972, 17.681], [3.432, 8.393, 15.237], [1.704, 8.971, 23.567], [5.8, 5.794, 19.427], [0.676, 8.598, 19.069], [3.668, 3.704, 17.833], [8.604, 5.387, 19.937], [6.946, 5.472, 23.569], [3.69, 2.006, 19.83], [3.665, 0.526, 17.644], [2.018, 7.22, 21.75], [9.762, 8.976, 23.517], [9.758, 5.48, 23.524], [3.32, 9.034, 19.972], [1.141, 3.648, 17.38], [5.799, 0.223, 23.138], [4.549, 3.73, 21.557], [8.391, 5.476, 22.048], [6.046, 5.423, 16.678], [10.014, 7.216, 19.552], [4.548, 0.223, 21.552], [7.274, 3.725, 21.754], [4.668, 7.075, 15.882], [7.273, 0.224, 21.753], [5.541, 4.338, 14.184], [4.504, 5.483, 23.515], [0.647, 5.514, 19.183], [6.468, 3.465, 18.719], [5.802, 3.724, 23.141], [4.616, 0.067, 19.352], [7.272, 7.224, 21.756], [10.089, 3.69, 19.411], [2.022, 0.223, 21.75], [9.801, 0.224, 21.563], [9.76, 1.974, 23.518], [6.947, 8.974, 23.57], [2.019, 3.727, 21.744], [3.136, 8.972, 22.034], [4.505, 8.975, 23.507], [2.272, 2.027, 18.063], [4.362, 7.333, 19.503], [0.556, 0.222, 23.144], [9.8, 3.727, 21.564], [5.798, 7.224, 23.142], [3.397, 5.355, 15.896], [0.557, 3.723, 23.145], [8.782, 6.992, 17.794], [0.554, 7.221, 23.148], [5.805, 8.681, 16.375], [1.703, 5.469, 23.568], [8.64, 8.841, 19.912], [1.703, 1.976, 23.561], [5.696, 8.744, 19.293], [6.388, 0.58, 18.584], [4.866, 3.801, 15.965], [3.139, 5.474, 22.036], [8.389, 8.974, 22.046], [4.506, 1.975, 23.506], [4.715, 3.936, 19.538], [6.947, 1.974, 23.565], [6.65, 1.001, 11.733], [9.887, 7.481, 13.313], [8.391, 1.974, 22.044], [2.238, 5.442, 17.658], [3.138, 1.976, 22.032], [8.746, 2.111, 19.689], [8.776, 0.179, 17.571], [9.801, 7.221, 21.564], [3.578, 7.04, 17.717], [7.347, 5.25, 18.269], [10.022, 0.425, 15.91], [4.548, 7.223, 21.554], [5.33, 9.572, 13.279], [10.279, 4.835, 13.756], [8.832, 3.918, 17.716], [10.26, 0.094, 19.333], [1.505, 8.52, 14.28], [3.29, 5.431, 19.848], [2.211, 8.057, 12.384], [2.301, 0.102, 14.669], [3.945, 3.567, 12.814], [7.359, 9.046, 17.977], [0.602, 1.998, 14.927], [6.373, 5.553, 13.687], [0.723, 6.347, 16.585], [0.97, 2.175, 19.577], [10.092, 3.828, 15.691], [7.424, 1.712, 10.677], [4.478, -0.047, 15.4], [6.189, 8.087, 11.412], [3.22, 2.571, 15.148]]}, "run_times": ["melt and quench of 2 cells with the learned potential PET-MAD, 64 runs (163 atoms): 2,070 to 7,181 s each on 4 vCPUs (AMD EPYC, Intel Xeon).", "r²SCAN relaxation in VASP, 127 runs (163 atoms): 736 to 7,932 s each on 16 vCPUs (AMD EPYC, Intel Xeon).", "HSE06 single point in VASP, 4 runs (163 atoms): 1,262 to 3,246 s each on 16 vCPUs (AMD EPYC)."]}